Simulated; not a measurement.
{"formula": "La2Ni4Ge3Sb", "space_group": "P-4m2", "property": "Mössbauer parameters", "of": {"nucleus": "121Sb"}, "method": {"name": "r²SCAN", "program": "dft", "known_error": "In our tests its isomer shifts missed 16 measured ones by 0.5 mm/s on average, and its quadrupole couplings missed 83 measured ones of various elements, three of them Sb's, by 10% in the median."}, "notes": ["The parameters are for atoms at rest. Velocities are for the γ ray of 37.13 keV. The coupling is eQVzz, for the ground level's tabulated quadrupole moment Q of −543 mb (Stone, IAEA, INDC(NDS)-0833, 2021).", "The isomer shift is against InSb, from the density at the nucleus by a straight line that is fitted to the measured shifts of 16 sites. In our tests that line put InSb itself at +0.47 mm/s, and not at zero. How well it ranks similar crystals hasn't been tested.", "Spin–orbit coupling is left out, which can move the gradients at and beside Sb. In our tests it moved some heavy elements' by next to nothing, and Bi's in Bi₂Se₃ by over half."], "values": {"sites": {"Sb": {"isomer_shift_mm_per_s": 1.29, "quadrupole_coupling_mm_per_s": 8.88, "Vzz_1e21_V_per_m2": -20.2, "asymmetry": 0, "Vzz_axis": "along c"}}}, "structure": {"cell": {"a": 4.271, "c": 9.798}, "sites": [["La", "2g", 0, 0.5, 0.2377], ["Ni", "1a", 0, 0, 0], ["Ni", "1b", 0.5, 0.5, 0], ["Ni", "2g", 0, 0.5, 0.6319], ["Ge", "1c", 0.5, 0.5, 0.5], ["Ge", "2g", 0, 0.5, 0.8799], ["Sb", "1d", 0, 0, 0.5]], "relaxed_in": "r²SCAN", "starting_structure": "a calculated one from the Alexandria database"}, "ground_state": {"method": "r²SCAN", "program": "dft", "energy_above_hull_meV_per_atom": 65, "magnetic_order": "none"}, "notes_on_the_results": {"notes": ["By Löwdin's projections, Sb's valence shell holds 1.53 s and 3.45 p electrons, of which the p orbital along the axis of Vzz holds 1.29 electrons, and the two across it 1.08 each on average. These counts move charge from anions to cations, so they compare only between sites with like neighbours, and to about 0.03 electron. In our tests such counts followed large changes of a gradient, but not always those of about 10%. In a few test crystals an s electron was worth about −19 mm/s of shift, and a p electron +1."]}, "run_times": {"this_property": ["r²SCAN single point with electric field gradients (10 atoms, 2,250 k-points): 48 s on 16 vCPUs (AMD EPYC).", "r²SCAN single point with electric field gradients (10 atoms, 1,024 k-points): 74 s on 4 vCPUs (AMD EPYC).", "r²SCAN single point (10 atoms, 486 k-points): 40 s on 4 vCPUs (AMD EPYC).", "Together these used 20 vCPU-minutes."]}}